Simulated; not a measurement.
{"material": "amorphous Ge₂₈S₅₆Se₁₆", "nominal_atomic_percent": {"Ge": 28.0, "S": 56.0, "Se": 16.0}, "how_its_cells_were_made": "A learned potential (a NEP) cooled 6 melts of about 100 atoms (starting temperature 1200 K) at 0.7 K/ps, under 0.3 GPa, and another, PET-MAD, annealed them. VASP, in r²SCAN+rVV10 without spin, then relaxed each glass's atoms and volume at 0 K. The melts were cooled under a load, which was chosen to bring six trial glasses near their measured densities. So fast a quench leaves more disorder than a real glass has, and the composition may really crystallise or unmix.", "cells": 6, "density": {"method": "The volume that VASP's r²SCAN+rVV10 gave after the learned potential's quench.", "known_error": "It was about 4% under the measured density in 32 chalcogenide glasses and films.", "g_per_cm3": 2.88}, "thermal_conductivity": {"method": "Calculated by the harmonic theory of Allen and Feldman, in r²SCAN+rVV10 without spin, by our plane-wave PAW DFT code. That relaxed each cell's atoms again at its volume, to 0.003 eV/Å, and found its force constants by perturbation theory, at 300 eV and Γ. They were interpolated to 4×4×4 wavevectors, with the long-ranged forces of the Born charges. A mode's diffusivity sums its couplings to the others by the heat flux, and we gave that sum's delta function a Gaussian's standard deviation of 0.57 to 0.59 meV, which is four spacings of the lower half of the modes. The modes have Bose–Einstein statistics, and the structure is frozen at every temperature. Anharmonicity, the long free paths of sound waves, any electrons' heat and a film's interfaces are left out.", "known_error": "It usually reads low, and it failed its check on changes. For about 35 chalcogenide glasses and films at room temperature, it gave a median of about 0.75 of the measured value, and 0.6 to 1.15 for eight in ten. Most bulk selenides read about 0.7, as did Ge₂Sb₂Te₅, the best-measured film, while one laboratory's films and two Te-rich glasses mostly read high. It followed the changes among bulk Ge–Ga–Se glasses, but among like tellurides it did worse than assuming none. Other temperatures are unchecked, and many such glasses soften or crystallise below 600 K.", "numerical_tests": "In tests on about ten chalcogenide cells, another k-point moved the value at 300 K by up to 4%, and the recommended 500 eV by about 1% at most. Leaving out the Born charges' forces lowered it by 2 to 6%. VASP's force constants, with our own sum, gave 7% more in one cell. Twice the atoms moved GeSe₂'s by −1 ± 3%.", "at_300_k_w_per_m_k": 0.168, "its_standard_error_over_the_cells": 0.007, "by_cell_at_300_k_w_per_m_k": {"1": 0.162, "2": 0.166, "3": 0.17, "4": 0.144, "5": 0.17, "6": 0.197}, "thermal_diffusivity_at_300_k_mm2_per_s": 0.134, "by_temperature_w_per_m_k": {"100 K": 0.137, "150 K": 0.152, "200 K": 0.16, "250 K": 0.165, "300 K": 0.168, "400 K": 0.171, "500 K": 0.173, "600 K": 0.174}}, "minimum_thermal_conductivity": {"method": "Cahill and Pohl's formula, for comparison, with the speeds of sound from Voigt's averages of VASP's r²SCAN+rVV10 elastic constants. For those a learned potential proposed how the ions follow a strain.", "known_error": "It reads high. For about 35 chalcogenides, the value at 300 K was a median 1.3 times the measured one, and 1.1 to 2.1 for eight in ten. Such cells' Young's moduli average about 14% under the measured ones, so the speeds are probably a little low.", "longitudinal_and_transverse_speeds_km_per_s": [2.3, 1.28], "at_300_k_w_per_m_k": 0.28, "at_high_temperature_w_per_m_k": 0.28}, "thermodynamics": {"method": "Our harmonic sums over the same r²SCAN+rVV10 modes of our DFT code, at constant volume.", "known_error": "They weren't checked against measurements. They leave out anharmonicity, expansion, the glass transition and the configurational entropy.", "heat_capacity_j_per_g_k": {"100 K": 0.261, "150 K": 0.338, "200 K": 0.387, "250 K": 0.417, "300 K": 0.436, "400 K": 0.458, "500 K": 0.469, "600 K": 0.475}, "vibrational_entropy_at_300_k_j_per_k_and_mole_of_atoms": 32.8, "zero_point_energy_mev_per_atom": 40.1}, "vibrations": {"method": "Our sums over the same harmonic r²SCAN+rVV10 modes and Allen–Feldman diffusivities of our DFT code, with the cells pooled. A participation ratio is 1 where all atoms share a mode's energy equally.", "known_error": "They weren't checked against measurements. In four cells of various glasses, VASP's wavenumbers agreed within about 5 cm⁻¹ (root mean square). So small a cell describes the lowest band poorly, and overstates a localised mode's participation ratio.", "columns": ["per cent of the modes", "their mean diffusivity in mm²/s", "per cent of the conductivity at 300 K", "their mean participation ratio at Γ", "per cent of the infrared intensity at Γ, by the Born charges of every cell"], "by_wavenumber_per_cm": {"0 to 50": [10.5, 0.38, 33.3, 0.4, 0.1], "50 to 100": [16.6, 0.214, 29.4, 0.43, 0.7], "100 to 150": [16.1, 0.136, 17.9, 0.39, 3.5], "150 to 200": [11.5, 0.085, 7.7, 0.28, 4.7], "200 to 250": [4.9, 0.017, 0.6, 0.1, 3.2], "250 to 300": [5.5, 0.012, 0.5, 0.07, 6.8], "300 to 350": [7.9, 0.029, 1.6, 0.1, 24.5], "350 to 400": [15.7, 0.067, 6.8, 0.19, 43.2], "400 to 450": [9.2, 0.038, 2.1, 0.14, 12.7], "450 to 500": [1.7, 0.001, 0.0, 0.03, 0.4], "500 to 550": [0.4, 0.0, 0.0, 0.02, 0.1]}}, "dielectric_response": {"method": "Perturbation theory in r²SCAN+rVV10 by our DFT code, on one shifted k-point, with the ions' part from the harmonic modes at Γ. One soft mode can dominate that part in a cell, so these are medians over every cell.", "known_error": "These weren't checked against measurements, and defect levels in a quenched cell's gap can inflate them. In 99 chalcogenide cells the electronic constant was a median 6% above that of a method in VASP, and the static one 9%.", "electronic_dielectric_constant": 4.5, "static_dielectric_constant": 5.96, "mean_born_charges_e": {"Ge": 2.41, "S": -1.05, "Se": -0.63}}, "run_times": ["r²SCAN+rVV10 relaxation, perturbation theory with a field and Allen–Feldman sums in our DFT code, 6 runs (100 atoms): 553 to 843 s each on 16 vCPUs (AMD EPYC)."]}